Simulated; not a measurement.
{"formula": "AgInSe2", "space_group": "I-42d", "property": "phonon-limited carrier mobility", "of": {"carriers": "holes"}, "method": {"name": "An attempt at the Boltzmann equation with all phonons and electron–phonon matrix elements in PBEsol at the structure given", "program": "ABINIT 10.8.3"}, "notes": ["The remaining notes are on the crystal's structure and ground state.", "r²SCAN+rVV10 puts Cu's and Ag's filled d levels too high, so such a compound's gap is typically 0.6 to 1.1 eV too narrow, and can close."], "caution": "Some of these results are doubtful; see the notes after them.", "structure": {"cell": {"a": 6.124, "c": 11.774}, "sites": [["Ag", "4a", 0, 0, 0], ["In", "4b", 0, 0, 0.5], ["Se", "8d", 0.2556, 0.25, 0.125]], "relaxed_in": "r²SCAN+rVV10", "starting_structure": "a measured one from the Crystallography Open Database"}, "values": {"drift_mobility_300K_cm2_per_V_s": null}, "ground_state": {"method": "r²SCAN+rVV10", "program": "our DFT code", "energy_above_hull_meV_per_atom": 0, "magnetic_order": "none"}, "notes_on_the_results": {"notes": ["No value is given, since we calculate the scattering in PBEsol, in which this crystal's valence and conduction bands overlap or lie under 0.1 eV apart, or else meet once spin–orbit coupling is added."], "on_the_method": {"known_error": "It leaves out defects, dopants, polarons and two-phonon scattering, and our tests, in which ten mobilities came out 0.7 to 3.2 times those measured, had no run that failed a check, as this one did."}}, "run_times": {"this_property": ["ABINIT, PBEsol search for band valleys with its ground state (8 atoms): 3.5 min on 32 vCPUs (Intel Xeon)."]}}